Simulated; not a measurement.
{"formula": "VO2F", "space_group": "P1", "property": "effective masses", "method": {"name": "r²SCAN without spin–orbit coupling or phonons, as the bare bands' conductivity masses, averaged over each edge's carriers at 300 K", "program": "The DFT code and BoltzTraP2 26.3.1"}, "notes": ["A carrier's mass is the harmonic mean over directions.", "The distance to the next band is the least at one k-point, among the states within 0.1 eV of the edge.", "Values are capped at 50 mₑ. A heavier mass is only rough, and the interpolation's noise can make it far too light.", "Coordinates of k are in the reciprocal axes of the conventional cell.", "The remaining notes are on the crystal's structure and ground state.", "The gap in r²SCAN is typically 20 to 30% too narrow, by our tests."], "caution": "Some of these results are doubtful; see the notes after them.", "values": {"electron_mass_mₑ": 11, "electron_masses_by_direction_mₑ": {"at 26° from [110]": 5.3, "at 22° from [011]": 12, "at 19° from [1−11]": "over 50"}, "electron_density_of_states_mass_mₑ": 14, "effective_density_of_conduction_states_at_300_K_per_cm3": 1.3e+21, "conduction_bottom_at": "near k = (0.46, −0.33, 0.13)", "distance_to_the_next_conduction_band_eV": 0.21, "hole_mass_mₑ": 5.1, "hole_masses_by_direction_mₑ": {"along a": 1.7, "at 11° from [11−1]": "over 50", "at 27° from the normal to the ac plane": "over 50"}, "hole_density_of_states_mass_mₑ": 11, "effective_density_of_valence_states_at_300_K_per_cm3": 8.5e+20, "valence_top_at": "zone-boundary point k = (0, 0, 0.5)", "distance_to_the_next_valence_band_eV": 0.24}, "structure": {"cell": {"a": 5.029, "b": 5.269, "c": 12.708, "alpha": 92.5, "beta": 88.25, "gamma": 119.33}, "sites": [["V", "1a", 0, 0, 0], ["V", "1a", 0.0458, 0.0121, 0.4985], ["V", "1a", 0.3524, 0.6684, 0.1659], ["V", "1a", 0.4066, 0.7288, 0.6725], ["V", "1a", 0.6704, 0.3415, 0.3348], ["V", "1a", 0.6945, 0.3294, 0.834], ["O", "1a", 0.0771, 0.5718, 0.2539], ["O", "1a", 0.1576, 0.9059, 0.088], ["O", "1a", 0.2176, 0.8434, 0.5336], ["O", "1a", 0.3037, 0.1867, 0.3712], ["O", "1a", 0.4319, 0.2441, 0.924], ["O", "1a", 0.4629, 0.0436, 0.7319], ["O", "1a", 0.5263, 0.5895, 0.7561], ["O", "1a", 0.5437, 0.5158, 0.2025], ["O", "1a", 0.6397, 0.8465, 0.0363], ["O", "1a", 0.7486, 0.8978, 0.5847], ["O", "1a", 0.8211, 0.2458, 0.4228], ["O", "1a", 0.9029, 0.1921, 0.8717], ["F", "1a", 0.1054, 0.3781, 0.0631], ["F", "1a", 0.2878, 0.3705, 0.5626], ["F", "1a", 0.6168, 0.0483, 0.2291], ["F", "1a", 0.7801, 0.7201, 0.3939], ["F", "1a", 0.9668, 0.7223, 0.8925], ["F", "1a", 0.9911, 0.5138, 0.6994]], "relaxed_in": "r²SCAN", "starting_structure": "a calculated one from the Materials Project"}, "ground_state": {"method": "r²SCAN", "program": "dft", "energy_above_hull_meV_per_atom": 36, "magnetic_order": "none"}, "notes_on_the_results": {"notes": ["Electrons, whose edge lies at a point near k = (0.46, −0.33, 0.13): 5.31 mₑ at 26° from [110], 12.0 at 22° from [011] and 200 at 19° from [1−11], with a harmonic mean of 10.8. Their density-of-states mass, with all bands and valleys, is 14.2 mₑ. At the edge's own wavevector, the next band lies 0.51 eV higher. Among the states within 0.1 eV of the edge, that vertical distance falls to about 0.21 eV.", "Holes, whose edge lies at the zone-boundary point k = (0, 0, 0.5): 1.73 mₑ along a, 220 at 11° from [11−1] and 1300 at 27° from the normal to the ac plane, with a harmonic mean of 5.13. Their density-of-states mass, with all bands and valleys, is 10.5 mₑ. At the edge's own wavevector, the next band lies 0.25 eV lower. Among the states within 0.1 eV of the edge, that vertical distance falls to about 0.24 eV.", "A check of the slopes at some points suggests that the interpolation makes the electrons about 11% too heavy.", "The remaining notes are on the crystal's structure and ground state.", "Another structure of this formula, one from the Materials Project in space group Cc, lies 32 meV per atom below the crystal."], "on_the_method": {"known_error": "We have no test on bands as narrow as its electrons' and holes', whose masses depend strongly on the functional, and whose real carriers often hop as small polarons."}}, "run_times": {"this_property": ["r²SCAN single point with band energies, 4 runs (24 atoms, 40 k-points): from 22 s (bands at 98 k-points) to 86 s (bands at 304 k-points) on 16 vCPUs (Intel Xeon), summing to 4.4 min.", "r²SCAN single point with band energies (24 atoms, 40 k-points, bands at 1 k-point): 30 s on 4 vCPUs (Intel Xeon).", "BoltzTraP2, band interpolation and Boltzmann transport (24 atoms, 5 bands, 362 irreducible k-points): 4 s on 4 vCPUs (AMD EPYC).", "Together these used 73 vCPU-minutes."]}}